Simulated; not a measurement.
{"material": "Si/Si₀.₇₁₈₇₅Ge₀.₂₈₁₂₅ on Si(110)", "family": "junctions of silicon, germanium and tin", "design": {"substrate": "Si", "face": "110", "first": "Si", "second": "Si0.71875Ge0.28125"}, "junction": "Si/Si₀.₇₁₈₇₅Ge₀.₂₈₁₂₅ on Si(110)", "substrate": "Si", "face": "110", "method": "VASP. Each layer is strained to the substrate's lattice and relaxed in r²SCAN+rVV10. Its band edges are HSE06's, plus the shift that spin–orbit coupling gives the valence edge in r²SCAN. A superlattice of the two, relaxed in r²SCAN, lines them up. An alloy's conduction edge is the centre of its lowest unfolded valley. Its valence edge comes from the centre of its cell's three top levels, split again by the standard three-band formula, with its parents' calculated splitting under this strain and the cell's own strength of spin–orbit coupling.", "check_against_measurements": {"summary": "Against 19 measured junctions on (001), the barrier for holes missed by 0.10 eV on average, which passed narrowly. Most were measured by only one laboratory each, 17 have pure silicon as one side, and only three differ in tin, by up to 10%. The four barriers for electrons all join silicon to alloys with at most 35% germanium, so those in germanium-rich or tin alloys are unchecked, as are junctions of germanium with its tin alloys, the (110) face and the gaps.", "properties": {"barrier for holes": {"bar": "met", "least_change_taken_as_resolved": "0.2 eV"}, "barrier for electrons": {"bar": "missed, with only four measured junctions against the six needed, though those were 0.05 eV off on average", "least_change_taken_as_resolved": "0.2 eV"}}}, "limits": "The atoms are at rest and the interfaces abrupt. Each layer is taken as coherent and uniform, whether or not it could be grown so. This method's gaps are mostly too small, by up to about 0.3 eV in cubic III–V compounds, 0.5 in cubic II–VI ones and 0.9 in ZnO, so it can close a narrow gap that is really open. Against the centre of the top levels in cells of 256 atoms, in r²SCAN without spin–orbit coupling, an alloy's valence edge was mostly within 0.04 eV, but up to 0.12 too low in alloys of very unlike anions, whose highest, partly localised level lay up to 0.18 above it. The small cell also mixes the valleys, so the conduction edge can lie 0.3 eV above the cell's lowest level, and is then uncertain by about 0.1.", "definition": "A barrier is the step in energy that a carrier meets in passing from the first layer into the second, as the mean of the superlattice's two interfaces. For electrons it is the second layer's conduction edge less the first's, and for holes the first layer's valence edge less the second's.", "barriers_eV": {"HSE06": {"electrons": 0.061, "holes": -0.293}, "HSE06 with spin–orbit coupling": {"electrons": 0.061, "holes": -0.308}}, "alignment_as_calculated": "of type II, with electrons in the first layer and holes in the second, whose edges lie 0.81 eV apart, though its smaller barrier is near enough to zero for the method's error to change the type", "first_layer": {"material": "Si", "cell": "four atoms", "unstrained_a_by_Vegards_law_A": 5.432, "mean_strain_in_plane_percent": 0.0, "strain_along_growth_axis_percent": -0.0, "mean_tensile_stress_in_plane_GPa": 0.0, "mean_bond_lengths_A": {"Si–Si": 2.352}, "band_gap_eV": {"HSE06": 1.138, "HSE06 with spin–orbit coupling": 1.123}, "HSE06_valleys_above_conduction_edge_eV": {"Δ": [-0.0, -0.0, 0.0], "X": [0.15, 0.15, 0.15], "L": [1.1, 1.1, 1.1, 1.1], "Γ": [2.18]}, "r2SCAN_splitting_of_top_two_valence_bands_eV": 0.0, "structure_before_relaxing": {"cell_A": [[3.841, 0.0, 0.0], [0.0, 5.432, 0.0], [0.0, 0.0, 3.841]], "symbols": ["Si", "Si", "Si", "Si"], "positions_A": [[0.0, 0.0, 0.96], [0.0, 1.358, 2.881], [1.92, 2.716, 2.881], [1.92, 4.074, 0.96]]}, "structure_after_relaxing": {"cell_A": [[3.841, 0.0, 0.0], [0.0, 5.432, 0.0], [0.0, 0.0, 3.841]], "symbols": ["Si", "Si", "Si", "Si"], "positions_A": [[0.0, 0.0, 0.96], [0.0, 1.358, 2.881], [1.92, 2.716, 2.881], [1.92, 4.074, 0.96]]}}, "second_layer": {"material": "Si0.71875Ge0.28125", "cell": "one special quasirandom structure of 32 atoms", "unstrained_a_by_Vegards_law_A": 5.493, "mean_strain_in_plane_percent": -1.11, "strain_along_growth_axis_percent": 0.35, "mean_tensile_stress_in_plane_GPa": -2.2, "mean_bond_lengths_A": {"Ge–Ge": 2.411, "Si–Ge": 2.381, "Si–Si": 2.344}, "band_gap_eV": {"HSE06": 0.906, "HSE06 with spin–orbit coupling": 0.876}, "HSE06_valleys_above_conduction_edge_eV": {"Δ": [0.11, 0.11, 0.0], "X": [0.21, 0.2, 0.05], "L": [0.99, 0.99, 0.79, 0.8], "Γ": [2.08]}, "splitting_of_top_two_valence_bands_from_its_parents_under_this_strain_eV": 0.063, "small_cells_own_highest_level_above_the_valence_edge_eV": -0.01, "structure_before_relaxing": {"cell_A": [[7.682, 0.0, 0.0], [0.0, 10.864, 0.0], [0.0, 0.0, 7.82]], "symbols": ["Si", "Si", "Si", "Si", "Ge", "Si", "Si", "Si", "Ge", "Si", "Si", "Ge", "Ge", "Ge", "Ge", "Si", "Si", "Si", "Si", "Si", "Si", "Si", "Ge", "Si", "Si", "Ge", "Si", "Si", "Si", "Si", "Ge", "Si"], "positions_A": [[0.0, 0.0, 0.978], [0.0, 1.358, 2.933], [1.92, 2.716, 2.933], [1.92, 4.074, 0.978], [0.0, 0.0, 4.888], [0.0, 1.358, 6.843], [1.92, 2.716, 6.843], [1.92, 4.074, 4.888], [0.0, 5.432, 0.978], [0.0, 6.79, 2.933], [1.92, 8.148, 2.933], [1.92, 9.506, 0.978], [0.0, 5.432, 4.888], [0.0, 6.79, 6.843], [1.92, 8.148, 6.843], [1.92, 9.506, 4.888], [3.841, 0.0, 0.978], [3.841, 1.358, 2.933], [5.762, 2.716, 2.933], [5.762, 4.074, 0.978], [3.841, 0.0, 4.888], [3.841, 1.358, 6.843], [5.762, 2.716, 6.843], [5.762, 4.074, 4.888], [3.841, 5.432, 0.978], [3.841, 6.79, 2.933], [5.762, 8.148, 2.933], [5.762, 9.506, 0.978], [3.841, 5.432, 4.888], [3.841, 6.79, 6.843], [5.762, 8.148, 6.843], [5.762, 9.506, 4.888]]}, "structure_after_relaxing": {"cell_A": [[7.682, 0.0, 0.0], [0.0, 10.864, 0.0], [0.0, 0.0, 7.795]], "symbols": ["Si", "Si", "Si", "Si", "Ge", "Si", "Si", "Si", "Ge", "Si", "Si", "Ge", "Ge", "Ge", "Ge", "Si", "Si", "Si", "Si", "Si", "Si", "Si", "Ge", "Si", "Si", "Ge", "Si", "Si", "Si", "Si", "Ge", "Si"], "positions_A": [[-0.021, 0.037, 0.981], [-0.003, 1.39, 2.902], [1.935, 2.711, 2.919], [1.948, 4.038, 0.978], [0.003, 0.017, 4.864], [0.019, 1.358, 6.841], [1.928, 2.708, 6.825], [1.944, 4.032, 4.869], [0.004, 5.413, 1.012], [-0.001, 6.827, 2.928], [1.909, 8.158, 2.944], [1.924, 9.531, 1.004], [-0.0, 5.406, 4.834], [-0.004, 6.779, 6.817], [1.958, 8.158, 6.798], [1.948, 9.512, 4.843], [3.861, 0.035, 0.987], [3.843, 1.357, 2.925], [5.746, 2.717, 2.923], [5.734, 4.06, 1.002], [3.839, 0.015, 4.857], [3.822, 1.328, 6.818], [5.755, 2.717, 6.821], [5.737, 4.052, 4.845], [3.837, 5.412, 0.962], [3.841, 6.778, 2.924], [5.772, 8.179, 2.921], [5.757, 9.537, 0.999], [3.841, 5.405, 4.885], [3.846, 6.733, 6.821], [5.724, 8.181, 6.824], [5.735, 9.517, 4.848]]}}, "superlattice_before_relaxing": {"cell_A": [[7.682, 0.0, 0.0], [0.0, 10.864, 0.0], [0.0, 0.0, 30.954]], "symbols": ["Si", "Si", "Si", "Si", "Si", "Si", "Si", "Si", "Si", "Si", "Si", "Si", "Si", "Si", "Si", "Si", "Si", "Si", "Si", "Si", "Si", "Si", "Si", "Si", "Si", "Si", "Si", "Si", "Si", "Si", "Si", "Si", "Si", "Si", "Si", "Si", "Si", "Si", "Si", "Si", "Si", "Si", "Si", "Si", "Si", "Si", "Si", "Si", "Si", "Si", "Si", "Si", "Si", "Si", "Si", "Si", "Si", "Si", "Si", "Si", "Si", "Si", "Si", "Si", "Si", "Si", "Si", "Si", "Ge", "Si", "Si", "Si", "Ge", "Si", "Si", "Ge", "Ge", "Ge", "Ge", "Si", "Si", "Si", "Si", "Si", "Si", "Si", "Ge", "Si", "Si", "Ge", "Si", "Si", "Si", "Si", "Ge", "Si", "Si", "Si", "Si", "Si", "Ge", "Si", "Si", "Si", "Ge", "Si", "Si", "Ge", "Ge", "Ge", "Ge", "Si", "Si", "Si", "Si", "Si", "Si", "Si", "Ge", "Si", "Si", "Ge", "Si", "Si", "Si", "Si", "Ge", "Si"], "positions_A": [[0.0, 0.0, 0.96], [0.0, 1.358, 2.881], [1.92, 2.716, 2.881], [1.92, 4.074, 0.96], [0.0, 0.0, 4.801], [0.0, 1.358, 6.722], [1.92, 2.716, 6.722], [1.92, 4.074, 4.801], [0.0, 0.0, 8.642], [0.0, 1.358, 10.563], [1.92, 2.716, 10.563], [1.92, 4.074, 8.642], [0.0, 0.0, 12.483], [0.0, 1.358, 14.404], [1.92, 2.716, 14.404], [1.92, 4.074, 12.483], [0.0, 5.432, 0.96], [0.0, 6.79, 2.881], [1.92, 8.148, 2.881], [1.92, 9.506, 0.96], [0.0, 5.432, 4.801], [0.0, 6.79, 6.722], [1.92, 8.148, 6.722], [1.92, 9.506, 4.801], [0.0, 5.432, 8.642], [0.0, 6.79, 10.563], [1.92, 8.148, 10.563], [1.92, 9.506, 8.642], [0.0, 5.432, 12.483], [0.0, 6.79, 14.404], [1.92, 8.148, 14.404], [1.92, 9.506, 12.483], [3.841, 0.0, 0.96], [3.841, 1.358, 2.881], [5.762, 2.716, 2.881], [5.762, 4.074, 0.96], [3.841, 0.0, 4.801], [3.841, 1.358, 6.722], [5.762, 2.716, 6.722], [5.762, 4.074, 4.801], [3.841, 0.0, 8.642], [3.841, 1.358, 10.563], [5.762, 2.716, 10.563], [5.762, 4.074, 8.642], [3.841, 0.0, 12.483], [3.841, 1.358, 14.404], [5.762, 2.716, 14.404], [5.762, 4.074, 12.483], [3.841, 5.432, 0.96], [3.841, 6.79, 2.881], [5.762, 8.148, 2.881], [5.762, 9.506, 0.96], [3.841, 5.432, 4.801], [3.841, 6.79, 6.722], [5.762, 8.148, 6.722], [5.762, 9.506, 4.801], [3.841, 5.432, 8.642], [3.841, 6.79, 10.563], [5.762, 8.148, 10.563], [5.762, 9.506, 8.642], [3.841, 5.432, 12.483], [3.841, 6.79, 14.404], [5.762, 8.148, 14.404], [5.762, 9.506, 12.483], [7.661, 0.037, 16.345], [7.679, 1.39, 18.266], [1.935, 2.711, 18.283], [1.948, 4.038, 16.342], [0.003, 0.017, 20.228], [0.019, 1.358, 22.205], [1.928, 2.708, 22.189], [1.944, 4.032, 20.233], [0.004, 5.413, 16.376], [7.681, 6.827, 18.292], [1.909, 8.158, 18.308], [1.924, 9.531, 16.368], [7.682, 5.406, 20.198], [7.678, 6.779, 22.181], [1.958, 8.158, 22.162], [1.948, 9.512, 20.207], [3.861, 0.035, 16.351], [3.843, 1.357, 18.289], [5.746, 2.717, 18.287], [5.734, 4.06, 16.366], [3.839, 0.015, 20.221], [3.822, 1.328, 22.182], [5.755, 2.717, 22.185], [5.737, 4.052, 20.209], [3.837, 5.412, 16.326], [3.841, 6.778, 18.288], [5.772, 8.179, 18.285], [5.757, 9.537, 16.363], [3.841, 5.405, 20.249], [3.846, 6.733, 22.185], [5.724, 8.181, 22.188], [5.735, 9.517, 20.212], [7.661, 0.037, 24.14], [7.679, 1.39, 26.061], [1.935, 2.711, 26.078], [1.948, 4.038, 24.137], [0.003, 0.017, 28.024], [0.019, 1.358, 30.0], [1.928, 2.708, 29.984], [1.944, 4.032, 28.028], [0.004, 5.413, 24.172], [7.681, 6.827, 26.087], [1.909, 8.158, 26.103], [1.924, 9.531, 24.163], [7.682, 5.406, 27.993], [7.678, 6.779, 29.976], [1.958, 8.158, 29.957], [1.948, 9.512, 28.002], [3.861, 0.035, 24.146], [3.843, 1.357, 26.084], [5.746, 2.717, 26.082], [5.734, 4.06, 24.161], [3.839, 0.015, 28.016], [3.822, 1.328, 29.977], [5.755, 2.717, 29.98], [5.737, 4.052, 28.004], [3.837, 5.412, 24.121], [3.841, 6.778, 26.083], [5.772, 8.179, 26.08], [5.757, 9.537, 24.158], [3.841, 5.405, 28.044], [3.846, 6.733, 29.98], [5.724, 8.181, 29.983], [5.735, 9.517, 28.007]]}, "superlattice_after_relaxing": {"cell_A": [[7.682, 0.0, 0.0], [0.0, 10.864, 0.0], [0.0, 0.0, 30.954]], "symbols": ["Si", "Si", "Si", "Si", "Si", "Si", "Si", "Si", "Si", "Si", "Si", "Si", "Si", "Si", "Si", "Si", "Si", "Si", "Si", "Si", "Si", "Si", "Si", "Si", "Si", "Si", "Si", "Si", "Si", "Si", "Si", "Si", "Si", "Si", "Si", "Si", "Si", "Si", "Si", "Si", "Si", "Si", "Si", "Si", "Si", "Si", "Si", "Si", "Si", "Si", "Si", "Si", "Si", "Si", "Si", "Si", "Si", "Si", "Si", "Si", "Si", "Si", "Si", "Si", "Si", "Si", "Si", "Si", "Ge", "Si", "Si", "Si", "Ge", "Si", "Si", "Ge", "Ge", "Ge", "Ge", "Si", "Si", "Si", "Si", "Si", "Si", "Si", "Ge", "Si", "Si", "Ge", "Si", "Si", "Si", "Si", "Ge", "Si", "Si", "Si", "Si", "Si", "Ge", "Si", "Si", "Si", "Ge", "Si", "Si", "Ge", "Ge", "Ge", "Ge", "Si", "Si", "Si", "Si", "Si", "Si", "Si", "Ge", "Si", "Si", "Ge", "Si", "Si", "Si", "Si", "Ge", "Si"], "positions_A": [[0.005, 0.004, 0.967], [0.0, 1.36, 2.889], [1.921, 2.715, 2.889], [1.927, 4.057, 0.958], [-0.001, 0.0, 4.808], [-0.0, 1.361, 6.727], [1.921, 2.718, 6.726], [1.92, 4.08, 4.806], [0.0, 0.003, 8.648], [0.0, 1.36, 10.57], [1.92, 2.719, 10.572], [1.92, 4.075, 8.648], [-0.0, 0.001, 12.49], [-0.005, 1.365, 14.407], [1.922, 2.712, 14.416], [1.921, 4.076, 12.495], [0.004, 5.403, 1.002], [0.002, 6.791, 2.895], [1.92, 8.149, 2.895], [1.928, 9.522, 0.994], [-0.001, 5.437, 4.815], [-0.0, 6.794, 6.732], [1.921, 8.15, 6.73], [1.92, 9.507, 4.812], [-0.0, 5.433, 8.646], [0.0, 6.792, 10.561], [1.92, 8.151, 10.562], [1.921, 9.51, 8.646], [-0.002, 5.432, 12.476], [-0.004, 6.806, 14.375], [1.922, 8.138, 14.381], [1.923, 9.511, 12.479], [3.836, 0.016, 0.972], [3.841, 1.366, 2.894], [5.761, 2.715, 2.899], [5.755, 4.078, 0.991], [3.841, -0.002, 4.807], [3.841, 1.359, 6.726], [5.761, 2.718, 6.73], [5.762, 4.079, 4.813], [3.841, 0.004, 8.648], [3.84, 1.362, 10.569], [5.761, 2.717, 10.568], [5.761, 4.076, 8.649], [3.841, 0.004, 12.488], [3.845, 1.36, 14.41], [5.76, 2.721, 14.403], [5.76, 4.078, 12.485], [3.837, 5.427, 0.971], [3.839, 6.795, 2.884], [5.762, 8.15, 2.884], [5.754, 9.531, 0.981], [3.841, 5.436, 4.805], [3.841, 6.792, 6.727], [5.761, 8.15, 6.731], [5.762, 9.505, 4.808], [3.841, 5.433, 8.647], [3.84, 6.793, 10.565], [5.761, 8.15, 10.57], [5.761, 9.509, 8.65], [3.842, 5.434, 12.484], [3.845, 6.789, 14.405], [5.759, 8.159, 14.414], [5.759, 9.511, 12.489], [7.657, 0.033, 16.339], [7.679, 1.388, 18.258], [1.935, 2.712, 18.275], [1.942, 4.055, 16.345], [0.003, 0.017, 20.221], [0.021, 1.355, 22.2], [1.928, 2.706, 22.185], [1.946, 4.025, 20.228], [0.0, 5.443, 16.332], [7.68, 6.826, 18.277], [1.91, 8.158, 18.293], [1.917, 9.515, 16.333], [7.683, 5.399, 20.183], [7.678, 6.774, 22.17], [1.96, 8.157, 22.153], [1.949, 9.511, 20.195], [3.866, 0.019, 16.341], [3.844, 1.35, 18.275], [5.746, 2.718, 18.267], [5.74, 4.056, 16.335], [3.839, 0.018, 20.215], [3.822, 1.325, 22.177], [5.756, 2.715, 22.177], [5.736, 4.047, 20.196], [3.841, 5.417, 16.315], [3.843, 6.772, 18.284], [5.772, 8.177, 18.281], [5.765, 9.512, 16.343], [3.84, 5.401, 20.245], [3.847, 6.73, 22.179], [5.724, 8.179, 22.179], [5.734, 9.518, 20.203], [7.661, 0.034, 24.135], [7.679, 1.389, 26.054], [1.936, 2.708, 26.07], [1.95, 4.036, 24.131], [0.003, 0.017, 28.016], [0.025, 1.351, 29.997], [1.927, 2.713, 29.972], [1.944, 4.029, 28.016], [0.005, 5.411, 24.168], [7.681, 6.825, 26.089], [1.909, 8.155, 26.105], [1.924, 9.528, 24.161], [7.684, 5.407, 28.002], [7.682, 6.763, 30.007], [1.957, 8.17, 29.981], [1.946, 9.507, 28.007], [3.862, 0.032, 24.141], [3.844, 1.353, 26.079], [5.746, 2.716, 26.077], [5.733, 4.058, 24.154], [3.838, 0.012, 28.011], [3.816, 1.325, 29.971], [5.756, 2.711, 29.982], [5.737, 4.049, 28.003], [3.837, 5.411, 24.117], [3.842, 6.774, 26.081], [5.773, 8.178, 26.073], [5.758, 9.534, 24.151], [3.839, 5.402, 28.044], [3.841, 6.734, 29.978], [5.726, 8.171, 29.972], [5.737, 9.513, 27.999]]}, "run_times": ["r²SCAN+rVV10 relaxation of a strained layer in VASP, 2 runs (4 to 32 atoms): 40 to 1,033 s each on 16 vCPUs (AMD EPYC, Intel Xeon).", "r²SCAN and HSE06 levels of a strained layer in VASP, 2 runs (4 to 32 atoms): 31 to 1,113 s each on 16 vCPUs (AMD EPYC, Intel Xeon).", "r²SCAN levels of a strained layer, without and with spin–orbit coupling, in VASP, 2 runs (4 to 32 atoms): 21 to 457 s each on 16 vCPUs (AMD EPYC, Intel Xeon).", "r²SCAN relaxation of the superlattice in VASP (128 atoms): 581 s on 60 vCPUs (AMD EPYC)."]}